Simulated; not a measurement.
{"formula": "Y7FeBr12", "space_group": "P-1", "property": "refractive index and optical absorption", "method": {"name": "r²SCAN+rVV10 by independent particles, moved to HSE06's gap, without excitons, local fields, phonons or spin–orbit coupling", "program": "dft", "known_error": "We have no test on magnets, and in our tests on 54 other crystals with direct gaps over 1.2 eV, it missed the refractive index measured below the gap by 3% on average."}, "notes": ["HSE06 can hold up moments and open a false gap in a compound that is really a metal, as many with one d electron or a mixed valence are.", "The onsets share the error of HSE06's gap. In our tests on 44 magnetic insulators of 3d metals, HSE06 missed the measured gap, mostly an edge of absorption, by 0.7 eV on average, and was usually too wide.", "Coordinates of k are in the reciprocal axes of the conventional cell.", "The remaining notes are on the crystal's structure and ground state.", "Without a U, the gap in r²SCAN+rVV10 of a compound with moments on an open d shell can be several times too narrow.", "r²SCAN+rVV10 can choose the wrong magnetic order, or give one to a crystal that really has none."], "caution": "Some of these results are doubtful; see the notes after them.", "structure": {"cell": {"a": 8.985, "b": 9.02, "c": 15.703, "alpha": 94.15, "beta": 94.15, "gamma": 107.16}, "sites": [["Y", "2i", 0.0246, 0.7378, 0.0513], ["Y", "2i", 0.0556, 0.1261, 0.1518], ["Y", "2i", 0.2055, 0.4126, 0.5133], ["Y", "2i", 0.2548, 0.2559, 0.745], ["Y", "2i", 0.2974, 0.0887, 0.988], ["Y", "2i", 0.449, 0.373, 0.3457], ["Y", "2i", 0.4747, 0.7614, 0.4487], ["Fe", "1a", 0, 0, 0], ["Fe", "1h", 0.5, 0.5, 0.5], ["Br", "2i", 0.0415, 0.4347, 0.1154], ["Br", "2i", 0.0686, 0.8433, 0.2364], ["Br", "2i", 0.113, 0.266, 0.3393], ["Br", "2i", 0.1411, 0.6911, 0.4625], ["Br", "2i", 0.1877, 0.1057, 0.5777], ["Br", "2i", 0.2216, 0.5382, 0.6957], ["Br", "2i", 0.2729, 0.9724, 0.8039], ["Br", "2i", 0.3101, 0.3888, 0.9164], ["Br", "2i", 0.3575, 0.8056, 0.035], ["Br", "2i", 0.3933, 0.2335, 0.1616], ["Br", "2i", 0.4201, 0.654, 0.263], ["Br", "2i", 0.4596, 0.0644, 0.3846]], "relaxed_in": "r²SCAN+rVV10", "starting_structure": "a guess, made by putting other elements into another crystal's structure, and relaxing or resizing it with learned potentials"}, "values": {"refractive_index_at_long_wavelengths": 2.82, "electronic_permittivity": 7.95, "refractive_index_at_589_nm": 2.51, "refractive_index_at_589_nm_by_polarisation": {"at 23° from c": 2.33, "at 44° from a": 2.48, "at 19° from b": 2.7}, "birefringence_at_long_wavelengths": 0.407, "birefringence_at_589_nm": 0.361, "abbe_number": null, "onset_of_direct_absorption_at_1_per_μm_eV": 0.51, "onset_above_band_gap_eV": 0.08, "onset_of_direct_absorption_at_10_per_μm_eV": 2.22, "direct_absorption_at_589_nm_per_μm": 7.2, "efficiency_of_an_ideal_solar_cell_0.5_μm_thick_by_direct_absorption_percent": 10.3}, "ground_state": {"method": "r²SCAN+rVV10", "program": "dft", "energy_above_hull_meV_per_atom": 0, "magnetic_order": "ferrimagnetic", "kind_of_order_is_decided_in_this_method": false}, "notes_on_the_results": {"notes": ["Every transition is moved up by 0.29 eV, which makes the least direct gap 0.50 eV, as in HSE06. The band gap in HSE06 is 0.43 eV, and without a phonon or the flip of a spin nothing is absorbed between the two.", "The transition across r²SCAN+rVV10's least direct gap, at the zone-boundary point k = (0, 0.5, 0), is weak: its Kane energy 2|p|²/m is 0.03 eV, as a mean over polarisations. That is summed over the 2 transitions within about 0.03 eV of the lowest. The first transition at that point whose mean Kane energy is 1 eV or more lies 2.92 eV higher.", "The polarisations' onsets lie close together: their spread, from where one reaches 1 per μm to where all do, is 0.07 eV.", "Up to 7 eV, the mean ε₂, smoothed by 0.1 eV, has peaks of 5.2 at 0.7 eV, 2.8 at 2.3 eV and 5.6 at 4.2 eV.", "Light of 589 nm lies above the direct gap, so the index there is the real part of a complex one, which we haven't tested and which can change fast with the wavelength. The mean index doesn't rise from 656 nm to 486, where it is 2.54 and 2.38, so it has no Abbe number.", "Sunlight (AM1.5G) offers 66.8 mA/cm² above the band gap of 0.43 eV, of which a film 500 nm thick on a mirror, with no reflection at its front, absorbs 62.6 by direct transitions. With only the radiative loss of a perfect absorber with that gap, a film's efficiency would be 10.3%. That is as uncertain as the absorption near the edge.", "The shift exceeds the gap that it corrects, so the strength of the absorption near the edge is uncertain. Where that absorption is strong, the index is uncertain too, even at long wavelengths. In a magnet one shift for all transitions is crude, and those within an ion's own shell, which colour many such crystals, are missing.", "The remaining notes are on the crystal's structure and ground state.", "The crystal's relaxation began in space group R-3 with 20 atoms in the primitive cell, and didn't keep that symmetry.", "The magnetic order is undecided, since an order that lay near or below parallel spins in rougher runs has no final run on this structure."]}, "run_times": {"this_property": ["HSE06 single point with band energies, 4 runs (40 atoms, 4 k-points, spin-polarised): from 4.0 min to 7.1 min (both of those: bands at 15 k-points) on 32 vCPUs (Intel Xeon), summing to 25 min.", "PBEsol+U single point, 6 runs (40 atoms, 4 k-points, spin-polarised): 32 s to 3.2 min each on 4 vCPUs (Intel Xeon), summing to 8.4 min.", "PBEsol+U search for the lowest filling of the orbitals (40 atoms, 4 k-points, spin-polarised, light settings): 13 min on 4 vCPUs (Intel Xeon).", "HSE06 single point (40 atoms, 4 k-points, spin-polarised): 2.6 min on 32 vCPUs (Intel Xeon).", "r²SCAN+rVV10 single point with independent-particle optics (40 atoms, 108 k-points, 468 bands, k·p interpolation between the k-points, spin-polarised): 17 min on 16 vCPUs (Intel Xeon).", "r²SCAN+rVV10 single point with independent-particle optics (40 atoms, 108 k-points, 1 k-point for the optics, 131 empty bands, spin-polarised): 55 min on 16 vCPUs (Intel Xeon).", "Together these used 35 vCPU-hours."]}}